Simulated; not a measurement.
{"material": "amorphous SiO₂/largely crystalline HfO₂ with an oxide layer of 50% Gd and 50% Nb", "family": "dipole layers between amorphous silica and largely crystalline hafnia", "design": {"dopant": "Nb", "codopant": "Gd", "share": 50}, "added_cations_1e14_per_cm2": {"Gd": 3.63, "Nb": 3.63}, "method": "Learned potentials made this structure. NEP89 quenched the two films, and PET-MAD relaxed them, and then, with every mass set to 25 u, melted the middle of the stack at 5000 K, held it at 3200 K for 4.5 ps, cooled it to 1400 K in 9 ps and then to 100 K, and relaxed it. r²SCAN in VASP at 420 eV (PAW, Γ point, dipole correction) then relaxed it for up to 12 steps, towards 0.12 eV/Å. Atoms tagged 0 stayed where the potentials put them, and those tagged 2 moved as one body. A threshold shift is the vacuum step of a blank, which is the same stack with a layer of HfO₂, less this stack's. The learned potential is poor for open 4f shells, so it melted Y in place of Gd, and only the DFT relaxation tells the two apart. There Gd is trivalent, with its 4f electrons held in the core, so their levels are left out of the gap. Our DFT code has no PAW file of Eu, Gd or Yb with 4f in the core, so VASP calculated these cells. The undoped ones are our DFT code's.", "check_against_measurements": "This method missed its check: for six elements, differences between mean shifts were 0.32 V off, where 0.25 was allowed and predicting no change gives 0.44. That supports a large change's direction, and not its size. The other quantities are unchecked. Measured with Gd alone, in other stacks: about −0.35 V from a cap of unknown dose, though +0.11 V without the gate's silicon overlayer (Caraveo-Frescas et al., Applied Physics Letters, 2012). No measured shift was compared for Nb.", "limits": "There is no silicon channel, gate metal or fixed charge, and the layer was put at the interface by hand. The potentials have no explicit long-range electrostatics. PET-MAD's energies favour large dipoles more than r²SCAN's do, so it probably exaggerates differences between layers. The slab's free faces can set its gap. The melt's height is fixed by an assumed volume for each oxide, which the added thickness mostly repeats.", "note": "This is one small glass. Its step scatters from glass to glass by 0.6 to 1.2 V, depending on the layer, so only the mean of many is a prediction. A state's shares are of its weight inside VASP's PAW spheres, and another division would give other shares.", "zero_of_the_shifts": "The blank only adds HfO₂ to HfO₂, which should shift nothing, yet its vacuum step lies 0.26 ± 0.05 V from that of the stack with no layer, for an unknown cause. So the zero of these shifts is unsure by about that much, and those from the blank were mostly more negative than the measured ones. This layer's mean shift is negative from the blank and positive from the stack with no layer, so the calculation doesn't show which way it moves a threshold.", "threshold_shift_of_all_cells_V": {"mean": -0.213, "standard_error": 0.074, "cells": 127, "mean_from_the_stack_with_no_layer": 0.05}, "r2SCAN": {"vacuum_step_hafnia_less_silica_eV": -0.509, "slab_gap_eV": 3.47, "highest_filled_state_shares": {"O": 0.92, "Si": 0.0, "Hf": 0.04, "Nb": 0.02, "Gd": 0.02}, "lowest_empty_state_shares": {"O": 0.17, "Si": 0.01, "Hf": 0.03, "Nb": 0.76, "Gd": 0.04}, "threshold_shift_V": -0.914, "largest_force_left_eV_per_angstrom": 0.136, "dopants": {"Gd": {"effective_coordination_number": 5.71, "oxygen_bond_angstrom": 2.3, "share_of_its_oxygens_on_Si": 0.1, "share_of_its_oxygens_on_Hf": 0.67}, "Nb": {"effective_coordination_number": 4.99, "oxygen_bond_angstrom": 1.95, "share_of_its_oxygens_on_Si": 0.16, "share_of_its_oxygens_on_Hf": 0.53}}, "Si_O_Si_bridges": 45, "oxygens_on_one_Si": 6, "O_O_bonds": 0}, "structure_from_the_learned_potentials": {"cell_angstrom": [10.5, 10.5, 30.0], "elements": "O O Si O O O O O O Si Si O Si Si Si O O O Si O O O Si O O O Si Si O O Si O O O Si O Si O O Si O O O O O Si O Si O Si Si O O Si Si Si O O O O O Si O O O O Si Si O O O O Hf Hf O Hf O O Hf O Hf O O Hf Hf O Hf O Hf O O O O O O Hf O O O O O Hf O Hf O O Hf Hf O O Hf O O O O O O O O O Hf O O O O Hf O O Hf Hf Hf O O Hf O Hf Hf O O O O O Hf O O O O O O O Nb O O O O Gd O Gd O Nb O Nb Nb O Gd Gd O O", "tags": "100001000111110101000100000111101001000111011101100111001001000100101010111212121111222121222211111122111121212122212122121122121111222222221122111111111111111111111111", "positions_angstrom": [[5.551, 4.394, 10.388], [2.27, 1.735, 8.585], [4.449, 5.534, 6.387], [8.019, 7.15, 5.395], [8.524, 3.012, 6.619], [0.475, 4.464, 10.678], [5.318, 6.712, 5.647], [0.569, 9.319, 8.835], [6.514, 10.289, 7.885], [2.725, 0.771, 9.846], [0.645, 7.087, 12.536], [5.858, 8.469, 9.936], [0.303, 2.138, 12.81], [1.573, 10.079, 12.467], [6.81, 8.898, 8.703], [5.368, 9.7, 15.082], [5.598, 1.404, 6.022], [8.324, 9.062, 9.33], [6.651, 0.181, 6.287], [6.735, 7.722, 7.593], [9.37, 0.597, 8.039], [3.099, 9.963, 13.063], [8.494, 4.187, 7.732], [1.124, 5.967, 8.51], [9.398, 8.479, 7.086], [2.342, 7.92, 7.364], [1.857, 1.486, 6.997], [9.67, 3.561, 10.41], [3.584, 1.826, 10.829], [10.023, 6.537, 13.51], [5.746, 3.319, 13.977], [7.057, 4.287, 8.432], [3.701, 4.364, 12.319], [2.818, 5.676, 6.293], [5.484, 4.293, 8.777], [0.848, 5.201, 15.337], [4.62, 2.615, 6.52], [8.17, 0.663, 5.85], [8.886, 5.684, 7.316], [5.878, 7.617, 11.307], [1.705, 0.124, 10.94], [6.934, 6.402, 11.316], [1.88, 10.378, 6.765], [2.726, 5.684, 10.291], [10.044, 2.27, 11.33], [1.13, 5.783, 10.065], [4.791, 5.529, 7.983], [3.299, 5.819, 11.76], [4.407, 6.987, 11.693], [1.972, 9.331, 7.999], [1.638, 6.504, 7.044], [8.269, 4.189, 10.925], [1.881, 2.668, 12.725], [6.837, 4.771, 11.367], [9.27, 1.555, 6.715], [6.573, 7.714, 5.973], [0.438, 6.966, 10.92], [0.367, 1.914, 6.438], [4.869, 4.063, 5.788], [4.635, 2.303, 13.257], [4.868, 2.918, 8.121], [9.285, 6.987, 6.433], [3.149, 9.836, 8.991], [6.471, 4.204, 12.811], [9.59, 3.572, 8.76], [6.321, 9.27, 5.5], [3.431, 2.71, 12.225], [9.541, 9.507, 8.342], [0.528, 0.572, 13.178], [3.066, 2.214, 6.2], [9.895, 2.791, 13.953], [0.346, 6.641, 6.042], [4.969, 4.407, 20.29], [8.306, 4.494, 20.504], [10.135, 8.492, 20.775], [3.14, 0.723, 23.068], [6.634, 0.567, 20.849], [8.39, 9.815, 22.589], [5.002, 9.726, 20.553], [6.639, 7.41, 24.602], [10.041, 1.91, 18.427], [1.436, 5.685, 18.988], [9.506, 3.068, 19.966], [6.602, 1.673, 18.88], [10.14, 5.971, 23.079], [3.136, 4.597, 24.553], [8.393, 3.306, 24.176], [6.32, 8.415, 17.598], [4.891, 8.558, 24.173], [6.832, 8.573, 20.664], [1.391, 7.087, 22.787], [4.888, 1.841, 22.782], [4.89, 7.089, 22.784], [3.138, 9.847, 24.536], [8.453, 0.581, 18.925], [8.515, 9.737, 20.479], [1.105, 0.633, 18.778], [10.325, 6.392, 17.261], [8.277, 5.897, 19.045], [10.179, 5.646, 20.909], [10.138, 7.409, 24.602], [3.14, 5.97, 23.079], [4.595, 7.946, 19.796], [1.659, 4.354, 20.516], [3.109, 0.063, 20.926], [8.694, 8.413, 18.772], [6.639, 5.973, 23.076], [1.236, 9.886, 20.399], [10.144, 2.156, 24.596], [6.516, 0.535, 17.106], [8.39, 8.561, 24.174], [1.554, 8.197, 19.25], [8.395, 4.565, 22.596], [1.394, 1.841, 22.777], [1.385, 9.812, 22.589], [7.676, 2.941, 17.626], [6.642, 9.853, 24.545], [3.191, 5.707, 20.838], [4.895, 9.814, 22.59], [10.145, 4.599, 24.553], [10.181, 7.033, 19.316], [3.14, 2.153, 24.602], [6.523, 5.766, 20.968], [5.002, 4.337, 15.021], [4.886, 4.563, 22.597], [4.889, 3.306, 24.177], [3.62, 8.625, 17.422], [6.64, 4.6, 24.547], [3.149, 7.105, 18.638], [6.645, 7.244, 19.184], [8.779, 2.718, 15.641], [3.302, 3.184, 20.392], [8.388, 7.09, 22.785], [10.142, 0.722, 23.069], [6.64, 2.159, 24.598], [1.39, 8.556, 24.174], [6.64, 0.724, 23.07], [3.142, 7.407, 24.605], [10.139, 9.851, 24.544], [8.391, 1.84, 22.782], [2.808, 6.08, 16.934], [10.135, 0.522, 21.001], [1.393, 3.305, 24.175], [1.39, 4.561, 22.594], [5.247, 5.692, 18.62], [8.234, 4.967, 15.67], [1.274, 3.242, 18.804], [9.363, 1.028, 16.498], [4.822, 0.394, 18.905], [3.614, 0.772, 16.575], [4.539, 8.869, 13.72], [2.098, 6.261, 12.808], [3.991, 7.331, 14.434], [10.184, 3.441, 16.967], [5.072, 3.062, 18.376], [8.176, 9.608, 16.974], [2.592, 3.589, 16.593], [6.179, 4.356, 16.954], [8.798, 7.916, 15.628], [9.561, 6.277, 15.464], [6.871, 2.605, 14.878], [4.823, 9.995, 16.989], [1.216, 4.654, 17.24], [0.937, 8.64, 12.742], [3.019, 5.349, 14.939], [3.07, 1.989, 18.313], [6.031, 8.672, 12.525], [6.674, 3.257, 20.343]]}, "structure_after_r2SCAN": {"cell_angstrom": [10.5, 10.5, 30.0], "elements": "O O Si O O O O O O Si Si O Si Si Si O O O Si O O O Si O O O Si Si O O Si O O O Si O Si O O Si O O O O O Si O Si O Si Si O O Si Si Si O O O O O Si O O O O Si Si O O O O Hf Hf O Hf O O Hf O Hf O O Hf Hf O Hf O Hf O O O O O O Hf O O O O O Hf O Hf O O Hf Hf O O Hf O O O O O O O O O Hf O O O O Hf O O Hf Hf Hf O O Hf O Hf Hf O O O O O Hf O O O O O O O Nb O O O O Gd O Gd O Nb O Nb Nb O Gd Gd O O", "tags": "100001000111110101000100000111101001000111011101100111001001000100101010111212121111222121222211111122111121212122212122121122121111222222221122111111111111111111111111", "positions_angstrom": [[5.557, 4.371, 10.384], [2.27, 1.735, 8.585], [4.449, 5.534, 6.387], [8.019, 7.15, 5.395], [8.524, 3.012, 6.619], [0.4, 4.568, 10.702], [5.318, 6.712, 5.647], [0.569, 9.319, 8.835], [6.514, 10.289, 7.885], [2.758, 0.783, 9.849], [0.733, 7.167, 12.51], [5.847, 8.478, 9.916], [0.389, 2.194, 12.812], [1.658, 10.148, 12.499], [6.81, 8.898, 8.703], [5.545, 9.848, 15.068], [5.598, 1.404, 6.022], [8.324, 9.058, 9.324], [6.651, 0.181, 6.287], [6.735, 7.722, 7.593], [9.37, 0.597, 8.039], [3.202, 10.069, 13.053], [8.494, 4.187, 7.732], [1.124, 5.967, 8.51], [9.398, 8.479, 7.086], [2.342, 7.92, 7.364], [1.857, 1.486, 6.997], [9.678, 3.565, 10.416], [3.649, 1.84, 10.803], [10.055, 6.637, 13.426], [5.859, 3.335, 13.972], [7.057, 4.287, 8.432], [3.752, 4.383, 12.323], [2.818, 5.676, 6.293], [5.484, 4.293, 8.777], [0.924, 5.426, 15.304], [4.62, 2.615, 6.52], [8.17, 0.663, 5.85], [8.886, 5.684, 7.316], [5.927, 7.608, 11.278], [1.746, 0.156, 10.952], [6.992, 6.398, 11.214], [1.88, 10.378, 6.765], [2.744, 5.626, 10.278], [10.139, 2.293, 11.321], [1.153, 5.819, 10.068], [4.791, 5.529, 7.983], [3.346, 5.819, 11.733], [4.471, 6.958, 11.636], [1.972, 9.331, 7.999], [1.638, 6.504, 7.044], [8.245, 4.102, 10.926], [1.973, 2.684, 12.696], [6.852, 4.775, 11.346], [9.27, 1.555, 6.715], [6.573, 7.714, 5.973], [0.56, 7.076, 10.887], [0.367, 1.914, 6.438], [4.869, 4.063, 5.788], [4.746, 2.333, 13.226], [4.868, 2.918, 8.121], [9.285, 6.987, 6.433], [3.149, 9.836, 8.991], [6.476, 4.318, 12.817], [9.59, 3.572, 8.76], [6.321, 9.27, 5.5], [3.525, 2.726, 12.213], [9.541, 9.507, 8.342], [0.602, 0.632, 13.212], [3.066, 2.214, 6.2], [10.022, 2.916, 13.94], [0.346, 6.641, 6.042], [5.04, 4.674, 20.301], [8.372, 4.774, 20.482], [10.218, 8.75, 20.763], [3.218, 0.995, 23.036], [6.701, 0.852, 20.824], [8.468, 10.087, 22.557], [5.078, 10.012, 20.538], [6.717, 7.682, 24.571], [10.11, 2.144, 18.415], [1.527, 5.971, 18.998], [9.493, 3.333, 19.884], [6.679, 1.934, 18.854], [10.218, 6.243, 23.047], [3.214, 4.869, 24.521], [8.472, 3.578, 24.144], [6.407, 8.625, 17.596], [4.97, 8.83, 24.142], [6.899, 8.873, 20.632], [1.47, 7.359, 22.755], [4.967, 2.114, 22.751], [4.969, 7.361, 22.753], [3.216, 10.119, 24.504], [8.527, 0.842, 18.913], [8.602, 10.002, 20.459], [1.174, 0.878, 18.772], [10.388, 6.609, 17.249], [8.296, 6.15, 18.999], [10.242, 5.914, 20.866], [10.217, 7.681, 24.57], [3.218, 6.242, 23.048], [4.647, 8.251, 19.777], [1.749, 4.649, 20.518], [3.183, 0.354, 20.89], [8.788, 8.674, 18.775], [6.717, 6.245, 23.044], [1.322, 10.134, 20.383], [10.222, 2.429, 24.564], [6.61, 0.774, 17.103], [8.468, 8.833, 24.142], [1.63, 8.457, 19.222], [8.473, 4.837, 22.564], [1.472, 2.113, 22.745], [1.464, 10.085, 22.557], [7.722, 3.152, 17.538], [6.72, 10.125, 24.514], [3.269, 5.988, 20.835], [4.974, 10.086, 22.558], [10.223, 4.871, 24.522], [10.266, 7.313, 19.3], [3.218, 2.425, 24.571], [6.598, 6.046, 20.952], [5.137, 4.317, 15.066], [4.964, 4.835, 22.565], [4.968, 3.578, 24.146], [3.681, 8.844, 17.374], [6.719, 4.872, 24.516], [3.237, 7.352, 18.613], [6.689, 7.509, 19.21], [8.861, 2.9, 15.605], [3.378, 3.483, 20.382], [8.467, 7.362, 22.753], [10.22, 0.994, 23.038], [6.718, 2.432, 24.567], [1.468, 8.829, 24.142], [6.718, 0.996, 23.039], [3.221, 7.679, 24.573], [10.218, 10.123, 24.512], [8.47, 2.113, 22.751], [2.892, 6.3, 16.918], [10.22, 0.777, 20.972], [1.471, 3.578, 24.143], [1.468, 4.834, 22.562], [5.254, 5.986, 18.654], [8.283, 5.112, 15.597], [1.31, 3.508, 18.84], [9.477, 1.264, 16.506], [4.906, 0.656, 18.881], [3.705, 1.027, 16.505], [4.679, 8.986, 13.72], [2.166, 6.316, 12.778], [4.145, 7.418, 14.424], [10.234, 3.672, 16.957], [5.158, 3.33, 18.386], [8.284, 9.821, 16.917], [2.65, 3.795, 16.592], [6.283, 4.682, 17.0], [8.874, 8.105, 15.547], [9.623, 6.439, 15.398], [7.076, 2.585, 14.694], [4.908, 10.232, 16.958], [1.26, 4.906, 17.271], [1.051, 8.702, 12.778], [3.129, 5.419, 14.939], [3.144, 2.234, 18.312], [6.136, 8.66, 12.488], [6.749, 3.553, 20.296]]}, "run_times": ["melt and quench of 2 cells with the learned potential PET-MAD, 64 runs (168 atoms): 2,176 to 6,065 s each on 4 vCPUs (AMD EPYC, Intel Xeon).", "r²SCAN relaxation in VASP, 128 runs (168 atoms): 936 to 8,833 s each on 16 vCPUs (AMD EPYC, Intel Xeon).", "HSE06 single point in VASP, 4 runs (168 atoms): 1,689 to 2,091 s each on 16 vCPUs (AMD EPYC)."]}